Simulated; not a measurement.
{"formula": "MnZn13", "space_group": "C2/m", "property": "electric field gradients and quadrupole couplings", "method": {"name": "r²SCAN", "program": "dft", "known_error": "In our tests on 74 crystals, none a known magnet or with a U, 83 quadrupole couplings lay typically 10% from the measured ones, but small ones can be far off, and in four salts with nearly degenerate d orbitals Fe's Mössbauer splittings were mostly 1.6 to 3 times too large."}, "notes": ["The gradients are for atoms at rest. Vzz is the tensor's principal value of largest size. A coupling is the size of eQVzz/h, for the isotope's tabulated quadrupole moment Q (Stone, IAEA, INDC(NDS)-0833, 2021). A site's number counts its element's sites in the structure's order.", "The gradients are those of the magnetic state, whose order, uneven filling of the orbitals or slight distortion can give a site a gradient or an asymmetry that the structure's symmetry forbids. Where it makes a site's atoms differ, the largest is given. An NQR line leaves out the hyperfine field of that order, which would split it.", "The remaining notes are on the crystal's structure and ground state.", "r²SCAN can give a metal moments that are too large, or that the real one lacks, and can choose the wrong order."], "caution": "Some of these results are doubtful; see the notes after them.", "values": {"sites": {"Mn": {"Vzz_1e21_V_per_m2": -1.53, "asymmetry": 0.26, "Vzz_axis": "along c (towards a neighbouring Zn)", "isotope": "55Mn", "quadrupole_coupling_size_MHz": 12.2, "highest_NQR_line_MHz": 3.61}, "Zn1": {"Vzz_1e21_V_per_m2": -7.04, "asymmetry": 0.03, "isotope": "67Zn", "quadrupole_coupling_size_MHz": 20.8, "highest_NQR_line_MHz": 6.23}, "Zn2": {"Vzz_1e21_V_per_m2": -5.67, "asymmetry": 0.3, "isotope": "67Zn", "quadrupole_coupling_size_MHz": 16.7, "highest_NQR_line_MHz": 4.94}, "Zn3": {"Vzz_1e21_V_per_m2": 3.34, "asymmetry": 0.5, "isotope": "67Zn", "quadrupole_coupling_size_MHz": 9.85, "highest_NQR_line_MHz": 2.83}, "Zn4": {"Vzz_1e21_V_per_m2": -5.17, "asymmetry": 0.52, "isotope": "67Zn", "quadrupole_coupling_size_MHz": 15.3, "highest_NQR_line_MHz": 4.37}, "Zn5": {"Vzz_1e21_V_per_m2": -5.0, "asymmetry": 0.49, "isotope": "67Zn", "quadrupole_coupling_size_MHz": 14.8, "highest_NQR_line_MHz": 4.24}}}, "structure": {"cell": {"a": 10.573, "b": 7.714, "c": 5.03, "beta": 100.21}, "sites": [["Mn", "2a", 0, 0, 0], ["Zn", "2c", 0, 0, 0.5], ["Zn", "4i", 0.2286, 0, 0.8788], ["Zn", "4i", 0.3853, 0, 0.5567], ["Zn", "8j", 0.0759, 0.2859, 0.8042], ["Zn", "8j", 0.176, 0.1852, 0.2996]], "relaxed_in": "r²SCAN", "starting_structure": "a calculated one from the Materials Project"}, "ground_state": {"method": "r²SCAN", "program": "dft", "energy_above_hull_meV_per_atom": 11, "magnetic_order": "antiferromagnetic"}, "notes_on_the_results": {"notes": ["At Mn, a coarser mesh of k-points changes the gradient by 7%.", "By Löwdin's projections, Mn's d orbitals hold 6.17 electrons, and dxy + dx²−y² − (dxz + dyz)/2 − dz² is −0.05, with z along the axis of Vzz. These counts move charge from anions to cations, so they compare only between sites with like neighbours, and to about 0.03 electron. A positive imbalance makes Vzz more positive, but uneven p orbitals, which aren't counted, often outweigh it.", "At Zn1, Zn2, Zn3, Zn4 and Zn5, a coarser mesh of k-points may change the gradient by up to a quarter, or by 0.04 × 10²¹ V/m² where it is small.", "The remaining notes are on the crystal's structure and ground state.", "Learned potentials relaxed some other structures of this formula and put them higher, and DFT didn't calculate them, so one may still be lower."]}, "run_times": {"this_property": ["r²SCAN single point with electric field gradients, 2 runs (28 atoms, spin-polarised): 54 s (128 k-points) and 87 s (245 k-points) on 16 vCPUs (AMD EPYC).", "r²SCAN single point (28 atoms, 256 k-points, spin-polarised): 67 s on 16 vCPUs (AMD EPYC).", "Together these used 55 vCPU-minutes."]}}